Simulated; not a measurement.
{"property": "core-level binding energies and their shifts (XPS)", "surface": "hydroxylated monoclinic HfO₂(001), with 7.6 bridging OH per nm²", "species": "AlCl3 (aluminium trichloride), after a reaction on the surface. It is split into AlCl2 (bonded to the surface's Hf and O) and Cl (bonded to the surface's Hf). Within the adsorbate 1 Al–Cl bond opened.", "structure_from": "r²SCAN+rVV10 in our DFT code relaxed it, after a search with a learned potential. That search was for the whole adsorbate and met this product on the way, so other products may lie lower, and the barrier to it wasn't calculated. In that functional it lies at -3.35 eV from the clean slab and the free adsorbate.", "series": ["Core levels of the products of the adsorption of the methylaluminium chlorides on hydroxylated monoclinic HfO₂(001), with 7.6 bridging OH per nm², changing the number of Cl", "Core levels of the products of the adsorption of compounds of Al on hydroxylated monoclinic HfO₂(001), with 7.6 bridging OH per nm², changing the ligands", "Core levels of the products of the adsorption of AlCl3 on hydroxylated HfO₂, changing its form and face", "Core levels of the products of the adsorption of AlCl3 on monoclinic HfO₂(001), changing how the surface is ended"], "slab": "The slab was cut from the bulk crystal, with 4 trilayers, of which the lowest is held. Water was split on it, at places that were sought with the learned potential PET-MAD and ranked in r²SCAN+rVV10. Its back has the same ending, which is held too. Here its cell has 16 H, 72 O, 32 Hf, Al and 3 Cl in all, on 1.06 nm², which makes 0.95 of the added species per nm².", "definition": "A binding energy is the energy that takes one electron out of that atom's core shell, with the other electrons relaxed and the nuclei held, as in the main line of an X-ray photoelectron spectrum (XPS). It counts from the clean face's vacuum level, with the substrate's own lines held where they are on the clean face, as spectra are aligned in practice. A measured spectrum counts from the sample's Fermi level, and so lies several eV lower, so it's the distances between the lines here, the substrate's included, that compare with one. A shift is this line less the other, so that a positive one is a higher binding energy. Its initial-state part is the change in the depth of the shell's Kohn–Sham level without a hole, and its final-state part is the rest, which is negative where the hole is better screened. Satellites, multiplets and vibrations are left out.", "method": "Plane-wave PAW DFT in VASP 6.6.1, in r²SCAN, HSE06 and PBEsol, all on that one structure, with a cutoff of 450 eV, real-space projectors, Gaussian smearing of 0.05 eV, the Γ point, and the Coulomb kernel cut off across the vacuum. The PAW files are H, O, Hf_sv_GW, Al_GW and Cl_GW. Each energy is the difference of two self-consistent total energies, with and without the hole (ΔSCF). The hole is spherical and has no spin, and the rest of the core is frozen. The runs have no spin. The electron leaves the slab. Our own classical correction turns the thin slab, with a hole in every cell, into a thick solid with one hole. It treats the hole as a charge in a layered dielectric (after Komsa and Pasquarello, Phys. Rev. Lett. 110, 095505, 2013), whose permittivity is the slab's own answer to a field in r²SCAN. With a hole the bands' fillings are held, with few or no empty bands, so VASP's warnings of too few bands and of their order are expected. The energy is minimised until a step gains under 3 meV, or for at most 16 steps (twice, if those still gain over 30), in PBEsol from the ground state's orbitals, and then in each other functional from the last one's. That aims at the state which grows out of the ground state, though where the hole pulls an empty level down, electrons can drift into it. Charges are Bader's, from critic2, and count the hole's own. They're only a rough guide to a shift, since a hole makes its atom's basin swell, and the border between two atoms of one element moves easily. So a species' gain of Bader electrons overstates what the hole draws from the slab, most of all where its atom is bonded to the surface. A bond here is a distance within about 0.4 Å of the sum of two covalent radii.", "scale": "The calculation gives only differences, so each functional is made to match one measured line of each element, which no shift depends on: Al 2p3/2 at 72.7 eV from the Fermi level in aluminium (as given by Preobrajenski et al., 2021), with HSE06 made to match r²SCAN on AlCl3 gas instead; Cl 2p3/2 at 207.39 eV in HCl gas (as given by Beach, 1985); Hf 4f7/2 at 14.2 eV from the Fermi level in hafnium (as given by the X-Ray Data Booklet), with HSE06 made to match r²SCAN on HfCl4 gas instead; O 1s at 539.9 eV in H2O gas (as given by Ozaki et al., 2016). ", "known_errors": "Our lab check was on OH, water and small molecules on oxides, half of them on TiO₂. r²SCAN missed 14 measured shifts between two lines of one element in one sample by 0.30 eV on average, or 11% of their mean size (HSE06 by 0.31 eV and PBEsol by 0.29 eV), and by 1.1 at most, and had the right sign in 14 of the 14 of 0.2 eV or more. It missed 4 distances between lines of unlike elements by 0.34 eV on average, or 0.16% (HSE06 by 0.26 eV and PBEsol by 0.53 eV), and by 0.5 at most. That met our own marks. It had no case like this one, with such a species on this sort of substrate, so these values' errors may be larger. A transition metal's own line in a compound is less sure: r²SCAN missed 6 measured shifts of Ti, Cr, Fe and Co between gases by 0.45 eV on average, or 18% (HSE06 by 0.30 eV). The scale of Al and Hf is set in a metallic crystal, and carries over to other materials less well. On such scales r²SCAN's binding energies of gases were off from measurements by -0.1 to +0.1 eV for Sn, -1.2 to -0.3 eV for Ti, -1.1 to -0.3 eV for Cr, +0.3 to +0.4 eV for Fe and +0.2 to +0.9 eV for Co (at most 0.3%), and no other element was tested. A distance between such a line and another element's has that error too, and shifts between like compounds should be surer. On the molecules by which we chose the PAW files, r²SCAN's shifts differed on average from those of all-electron PySCF, whose whole core relaxes, by 0.15 eV for Al (6%; 6 molecules; 0.09 eV in the final-state part alone), 0.09 eV for Cl (3%; 7 molecules; 0.03 eV in the final-state part alone), 0.04 eV for Hf (2%; 3 molecules; 0.25 eV in the final-state part alone) and 0.03 eV for O (2%; 8 molecules; 0.05 eV in the final-state part alone). In tests on a few insulators and semiconductors, a line moved by 0.03 eV on average and 0.16 at most with the holes twice as far apart, at the same coverage (21 holes, in PBEsol); by 0.03 eV on average and 0.10 at most with a thicker slab (9 holes, in PBEsol); by 0.01 eV on average and 0.08 at most with a finer k-mesh (15 holes, in PBEsol); by 0.03 eV on average and 0.13 at most with a cutoff of 600 eV and exact projectors (9 holes, in r²SCAN). Between our thin slabs of one compound, the distance of the substrate's own lines from each other varies by up to about 0.4 eV (0.7 in SrTiO₃). No shift of a surface species from a free molecule was checked against measurements, and such a one also has the error of the face's vacuum level. The lines are for this coverage, and include the field of the species in the other cells. In three PBEsol tests outside metals, a quarter of the coverage moved a line by 0.14 to 0.37 eV, or 14 to 27% of the species' change to the vacuum level. A line also depends on its structure: bonds 0.02 Å shorter moved one molecule's Hf 4f by 0.22 eV.", "substrate": {"about": "Its own lines are of a hole on one atom near the clean slab's middle, which is only 5 Å under its outermost atoms, moved by their initial-state shifts to the mean of that element's atoms there.", "binding_energy_eV": {"Hf 4f7/2": {"r²SCAN": 21.39, "HSE06": 21.39, "PBEsol": 21.0}, "O 1s": {"r²SCAN": 535.3, "HSE06": 535.31, "PBEsol": 535.4}}, "standard_deviation_of_those_atoms'_levels_in_r²SCAN_eV": {"Hf": 0.03, "O": 0.16}, "electronic_permittivity_in_the_slab's_middle_in_r²SCAN": 4.3, "change_of_the_vacuum_level_from_the_clean_face's_in_r²SCAN_eV": 1.06}, "lines": [{"line": "Al 2p3/2", "atom": "Al1", "which_is": "Al in AlCl2, bonded to 2 Cl, and to 3 O of the surface", "atoms_like_it_with_itself": 1, "bond_lengths_ang": {"Cl": [2.13, 2.3], "surface O": [1.78, 1.88, 1.93]}, "height_over_the_clean_face's_outermost_heavy_atom_ang": 0.8, "binding_energy_eV": {"r²SCAN": 79.65, "HSE06": 79.65, "PBEsol": 79.38}, "shifts": [{"from": "free AlCl3's Al bonded to 3 Cl", "eV": {"r²SCAN": -2.98, "HSE06": -2.99, "PBEsol": -3.03}, "initial-state_part_in_r²SCAN_eV": -1.72, "final-state_part_in_r²SCAN_eV": -1.26}], "in_r²SCAN": {"bader_charge_without_and_with_the_hole_e": [2.46, 2.78], "species'_gain_of_bader_electrons_with_the_hole": 0.32, "correction_for_the_hole's_images_already_included_eV": 3.29}}, {"line": "Cl 2p3/2", "atom": "Cl2", "which_is": "Cl, bonded to Hf of the surface", "atoms_like_it_with_itself": 1, "bond_lengths_ang": {"surface Hf": [2.53]}, "hydrogen_bonds": ["accepted from O, 2.33 Å from the H"], "height_over_the_clean_face's_outermost_heavy_atom_ang": 1.2, "binding_energy_eV": {"r²SCAN": 202.66, "HSE06": 202.66, "PBEsol": 202.73}, "shifts": [{"from": "free AlCl3's Cl bonded to Al", "eV": {"r²SCAN": -3.77, "HSE06": -3.77, "PBEsol": -3.71}, "initial-state_part_in_r²SCAN_eV": -2.13, "final-state_part_in_r²SCAN_eV": -1.64}], "in_r²SCAN": {"bader_charge_without_and_with_the_hole_e": [-0.7, 0.04], "species'_gain_of_bader_electrons_with_the_hole": 0.23, "correction_for_the_hole's_images_already_included_eV": 3.28}}, {"line": "Cl 2p3/2", "atom": "Cl3", "which_is": "Cl in AlCl2, bonded to Al, and to Hf of the surface", "atoms_like_it_with_itself": 1, "bond_lengths_ang": {"Al": [2.3], "surface Hf": [2.68]}, "hydrogen_bonds": ["accepted from O, 2.45 Å from the H"], "height_over_the_clean_face's_outermost_heavy_atom_ang": 1.3, "binding_energy_eV": {"r²SCAN": 203.9, "HSE06": 203.91, "PBEsol": 203.92}, "shifts": [{"from": "free AlCl3's Cl bonded to Al", "eV": {"r²SCAN": -2.53, "HSE06": -2.52, "PBEsol": -2.52}, "initial-state_part_in_r²SCAN_eV": -1.01, "final-state_part_in_r²SCAN_eV": -1.52}], "in_r²SCAN": {"bader_charge_without_and_with_the_hole_e": [-0.77, -0.01], "species'_gain_of_bader_electrons_with_the_hole": 0.19, "correction_for_the_hole's_images_already_included_eV": 3.31}}, {"line": "Cl 2p3/2", "atom": "Cl4", "which_is": "Cl in AlCl2, bonded to Al", "atoms_like_it_with_itself": 1, "bond_lengths_ang": {"Al": [2.13]}, "height_over_the_clean_face's_outermost_heavy_atom_ang": 2.8, "binding_energy_eV": {"r²SCAN": 203.5, "HSE06": 203.52, "PBEsol": 203.53}, "shifts": [{"from": "free AlCl3's Cl bonded to Al", "eV": {"r²SCAN": -2.93, "HSE06": -2.91, "PBEsol": -2.91}, "initial-state_part_in_r²SCAN_eV": -1.82, "final-state_part_in_r²SCAN_eV": -1.11}], "in_r²SCAN": {"bader_charge_without_and_with_the_hole_e": [-0.81, 0.03], "species'_gain_of_bader_electrons_with_the_hole": 0.15, "correction_for_the_hole's_images_already_included_eV": 3.59}}, {"line": "Hf 4f7/2", "atom": "Hf5", "which_is": "surface Hf bonded to 6 O, and to Cl of the species", "atoms_like_it_with_itself": 2, "bond_lengths_ang": {"O": [1.91, 2.04, 2.11, 2.19, 2.21, 2.39], "species Cl": [2.68]}, "height_over_the_clean_face's_outermost_heavy_atom_ang": -1.1, "binding_energy_eV": {"r²SCAN": 21.35, "HSE06": 21.34, "PBEsol": 20.97}, "shifts": [{"from": "the substrate's own line", "eV": {"r²SCAN": -0.04, "HSE06": -0.04, "PBEsol": -0.03}, "initial-state_part_in_r²SCAN_eV": -0.18, "final-state_part_in_r²SCAN_eV": 0.14}], "in_r²SCAN": {"bader_charge_without_and_with_the_hole_e": [2.57, 2.71], "range_of_the_like_atoms'_initial-state_shifts_from_this_one_eV": [0.0, 0.25], "correction_for_the_hole's_images_already_included_eV": 3.02}}, {"line": "O 1s", "atom": "O6", "which_is": "surface O bonded to H and 2 Hf, and to Al of the species", "atoms_like_it_with_itself": 2, "bond_lengths_ang": {"H": [0.96], "Hf": [2.25, 2.26], "species Al": [1.93]}, "height_over_the_clean_face's_outermost_heavy_atom_ang": 0.1, "binding_energy_eV": {"r²SCAN": 537.44, "HSE06": 537.46, "PBEsol": 537.42}, "shifts": [{"from": "the substrate's own line", "eV": {"r²SCAN": 2.14, "HSE06": 2.14, "PBEsol": 2.02}, "initial-state_part_in_r²SCAN_eV": 0.93, "final-state_part_in_r²SCAN_eV": 1.21}], "in_r²SCAN": {"bader_charge_without_and_with_the_hole_e": [-1.45, -0.9], "range_of_the_like_atoms'_initial-state_shifts_from_this_one_eV": [0.0, 0.24], "correction_for_the_hole's_images_already_included_eV": 3.18}}, {"line": "O 1s", "atom": "O7", "which_is": "surface O bonded to 2 Hf, and to Al of the species", "atoms_like_it_with_itself": 1, "bond_lengths_ang": {"Hf": [2.07, 2.09], "species Al": [1.78]}, "height_over_the_clean_face's_outermost_heavy_atom_ang": -0.4, "binding_energy_eV": {"r²SCAN": 535.43, "HSE06": 535.45, "PBEsol": 535.53}, "shifts": [{"from": "the substrate's own line", "eV": {"r²SCAN": 0.13, "HSE06": 0.14, "PBEsol": 0.12}, "initial-state_part_in_r²SCAN_eV": -0.31, "final-state_part_in_r²SCAN_eV": 0.44}], "in_r²SCAN": {"bader_charge_without_and_with_the_hole_e": [-1.41, -0.84], "correction_for_the_hole's_images_already_included_eV": 3.1}}], "agreement_of_the_functionals": {"shifts_whose_sign_they_agree_on": 6, "shifts_whose_sign_they_disagree_on": 0, "other_shifts_within_0.1_eV_of_zero_in_one_or_more": 1, "their_mean_span": "0.04 eV, or 2% of the shifts' mean size"}, "clean_face's_top_atoms'_binding_energies_in_r²SCAN_eV": ["O bonded to H and 2 Hf, 0.0 Å deep: 536.45", "Hf bonded to 6 O, 1.2 Å deep: 21.38", "Hf bonded to 7 O, 1.5 Å deep: 21.54", "O bonded to 2 Hf, 0.3 Å deep: 534.67", "O bonded to 3 Hf, 1.7 Å deep: 535.20", "O bonded to 4 Hf, 2.8 Å deep: 535.68", "O bonded to H and 2 Hf, 0.7 Å deep: 536.60"], "structure": {"about": "In Å, with z along the outward normal. The atoms with lines are numbered, and the rest of the species and the slab's nearest atoms follow.", "cell_ang": [[10.179, 0.0, 0.0], [0.0, 10.368, 0.0], [0.0, 0.0, 24.0]], "atoms": ["Al1 0.00 0.00 0.00", "Cl2 3.12 1.25 0.42", "Cl3 -1.86 1.29 0.46", "Cl4 0.19 -0.76 1.98", "Hf5 -2.82 0.46 -1.90", "O6 1.37 -1.16 -0.68", "O7 0.67 1.19 -1.15", "H 1.83 -1.70 -0.01", "O -1.04 -0.99 -1.21", "O -4.33 1.37 -1.15", "O -1.52 1.85 -2.61", "Hf 2.44 0.42 -1.88", "Hf 0.23 2.87 -2.31", "O -3.28 -1.09 -3.26", "O -3.53 -1.28 -0.77", "O -3.79 1.43 -3.63", "Hf 0.36 -2.40 -2.27", "H 2.05 3.21 -0.28", "H -1.80 -1.50 -0.84", "H -3.05 3.31 -0.24", "H 4.67 -0.18 -0.97", "O 1.32 1.43 -3.59", "O 1.84 -1.11 -3.24", "O 1.10 -3.81 -1.05", "O 1.58 3.77 -0.92", "H -3.80 -1.23 0.16", "O 4.14 -0.81 -1.51", "O 3.58 1.91 -2.62", "Hf -4.85 2.93 -2.26", "O -3.51 3.89 -0.86", "Hf -2.22 2.52 -4.55"]}, "run_times": ["the ground state of a slab in VASP, in PBEsol and then r²SCAN and then HSE06, with its answer to a field (124 atoms): 2,111 s on 16 vCPUs (AMD EPYC).", "a core hole of a slab in VASP, in PBEsol and then r²SCAN and then HSE06, 7 runs (124 atoms): 1,224 to 1,932 s each on 16 vCPUs (AMD EPYC, Intel Xeon)."]}